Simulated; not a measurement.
{"formula": "GaS", "space_group": "P6_3/mmc", "property": "refractive index and optical absorption", "method": {"name": "r²SCAN+rVV10 by independent particles, moved to HSE06's gap, without excitons, local fields, phonons or spin–orbit coupling", "program": "dft", "known_error": "In our tests on 54 crystals with direct gaps over 1.2 eV, it missed the refractive index measured below the gap by 3% on average, while Abbe numbers were about a quarter too high, and absorption near the edge was often only half the measured."}, "notes": ["Local fields would lower the index and the absorption most for light polarised perpendicular to its layers. In our tests on four layered semiconductors, that index less the one within the layers was 0.2 to 0.6 too high, so a large birefringence may be half the real one, and a small one many times too small or of the wrong sign.", "The onsets share the error of HSE06's gap. In our tests on 150 semiconductors to which it gave 1 to 4 eV, HSE06 missed the measured gap by 0.3 eV on average, and was up to about 1 eV too narrow in ionic ones.", "The remaining notes are on the crystal's structure and ground state.", "The gap in r²SCAN+rVV10 is typically 20 to 30% too narrow, by our tests."], "caution": "Some of these results are doubtful; see the notes after them.", "structure": {"cell": {"a": 3.581, "c": 15.507}, "sites": [["Ga", "4e", 0, 0, 0.1714], ["S", "4f", "1/3", "2/3", 0.1024]], "relaxed_in": "r²SCAN+rVV10", "starting_structure": "a calculated one from the Materials Project"}, "values": {"refractive_index_at_long_wavelengths": 2.49, "electronic_permittivity": 6.21, "refractive_index_at_589_nm": 2.63, "refractive_index_at_589_nm_by_polarisation": {"across c": 2.64, "along c": 2.62}, "birefringence_at_long_wavelengths": 0.048, "birefringence_at_589_nm": 0.021, "abbe_number": null, "onset_of_direct_absorption_at_1_per_μm_eV": 2.91, "onset_above_band_gap_eV": 0.51, "onset_of_direct_absorption_at_10_per_μm_eV": 4.0, "direct_absorption_at_589_nm_per_μm": 0, "efficiency_of_an_ideal_solar_cell_0.5_μm_thick_by_direct_absorption_percent": 4.9}, "measured": ["Measured: electronic permittivity 5.3 (hexagonal, along c).", "Measured: electronic permittivity 6.54 (beta, hexagonal layered, single crystal, in the basal plane, 300 K, refractive index dispersion from transmission and reflection).", "Measured: refractive index 2.715 (at 633 nm).", "Measured: refractive index 2.79 (beta, hexagonal layered, single crystal, at 570 nm, in the basal plane, 300 K, optical transmission and reflection).", "Measured: refractive index 2.65 (beta, hexagonal layered, single crystal, at 1000 nm, in the basal plane, 300 K, optical transmission and reflection)."], "ground_state": {"method": "r²SCAN+rVV10", "program": "dft", "energy_above_hull_meV_per_atom": 0, "magnetic_order": "none"}, "notes_on_the_results": {"notes": ["Every transition is moved up by 0.52 eV, which makes the least direct gap 2.71 eV, as in HSE06. The band gap in HSE06 is 2.40 eV, and without phonons nothing is absorbed between the two.", "The transition across r²SCAN+rVV10's least direct gap, at Γ, is allowed: its Kane energy 2|p|²/m is 2.5 eV, as a mean over polarisations (0.00 across c and 7.6 along c).", "Some polarisation reaches 1 per μm at 2.73 eV, and at 3.61 eV all of them do, a spread of 0.87 eV. By axis, it is first reached at 3.61 eV across c and 2.73 eV along c.", "Up to 10 eV, the mean ε₂, smoothed, has peaks of 7.8 at 4.8 eV, 16 at 6.3 eV and 7.9 at 8.3 eV.", "The mean index rises by 0.1199 from 656 to 486 nm, for an Abbe number of 13.6, which doesn't count, since the crystal absorbs at or near those wavelengths.", "Sunlight (AM1.5G) offers 7.5 mA/cm² above the band gap of 2.40 eV, of which a film 500 nm thick on a mirror, with no reflection at its front, absorbs 2.6. With only the radiative loss of a perfect absorber with that gap, a film's efficiency would be 4.9%. That counts only direct absorption. With so indirect a gap a real film also absorbs with a phonon's help, as silicon does, and could be far more efficient."]}, "run_times": {"this_property": ["HSE06 single point with band energies, 2 runs (8 atoms, 98 k-points): 24 s (bands at 1 k-point) and 42 s (bands at 2 k-points) on 16 vCPUs (AMD EPYC).", "r²SCAN+rVV10 single point with independent-particle optics, 2 runs (8 atoms, 128 k-points): 6 s (1 k-point for the optics, 14 empty bands) and 76 s (34 empty bands) on 4 vCPUs (AMD EPYC).", "Together these used 23 vCPU-minutes."]}}